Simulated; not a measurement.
{"material": "amorphous Be₀.₇Ta₀.₃O₀.₈₈N₀.₃₈ on 4H-SiC", "family": "amorphous insulators on GaN and silicon carbide", "design": {"channel": "4H-SiC", "host": "Be", "guest": "Ta", "share": 0.3, "nitrogen": 0.3}, "what": "one periodic stack of amorphous Be₀.₇Ta₀.₃O₀.₈₈N₀.₃₈ and 4H-SiC(0001), with two interfaces", "formula": "Be38Ta16C120H24N24O54Si120", "method": "Quenched from the melt with the learned potential PET-MAD, and partly relaxed in r²SCAN with the channel's inner planes held. The barriers use this stack's line-up, HSE06 edges for the channel, and dielectric-dependent PBE0 edges for the vibrating glass. The channel is two mirrored halves, whose backs are capped with hydrogen and face each other across a gap.", "check_against_measurements": {"summary": "Barriers for holes were compared with 18 photoemission values from three groups, mostly of simple oxides on GaN. A change of insulator within one group's values was 0.63 eV off, against 1.03 eV for predicting no change, but among the metal oxides alone it was hardly better than predicting no change. Barriers for electrons failed the same check (1.6 eV off, no better than no change), and oxynitrides, the interface's own dipole and the other properties are unchecked.", "properties": {"barrier for holes": {"bar": "missed, with an error in a change of 0.63 eV, where 0.5 was allowed and predicting no change gives 1.03", "least_change_taken_as_resolved": "0.65 eV"}}, "failed": {"barrier for electrons": "an error in a change of 1.63 eV, against a bar of 0.50 and 1.60 for predicting no change"}}, "known_limit": "Against 12 measured cases on GaN and SiC, ten of this method's conduction edges were within about 0.8 eV, as often high as low. MgO's was about 3 eV too low, and that of an oxide of Al and Ti 1.5 eV too high. So a change in the barrier for electrons between insulators was no better than predicting none.", "caveats": ["By our own rule, a cell is partly crystallised if its cations' strongest Bragg peak is over half a perfect crystal's. Glassy ones have 0.15 to 0.4 of it, and some lie between.", "The hybrid's gaps of these glasses can miss those of real films by about 2 eV either way. Silica's is 9.9 eV against a measured 8.9 (Afanas'ev and Stesmans, 2000), and MgO's barriers on GaN are 2.3 eV for holes and 0.1 for electrons, against a measured 1.2 and 2.8 (Supardan and colleagues, 2019)."], "quench_ps": 13.8, "partly_crystallised": false, "strongest_bragg_peak_of_the_cations": 0.218, "barriers_ev": {"electrons": 0.608, "holes": 0.968}, "r2scan_gap_at_one_k_point_ev": 2.344, "largest_force_left_ev_angstrom": 0.282, "structure_from_learned_potential": {"lattice_angstrom": [[9.228, 5.328, 0.0], [-9.228, 5.328, 0.0], [0.0, 0.0, 44.082]], "sites_fractional": [["Si", 0.0008, 0.4988, 0.6209], ["Si", 0.1689, 0.8356, 0.6232], ["Si", 0.9966, 0.0035, 0.6213], ["Si", 0.1725, 0.3364, 0.6184], ["Si", 0.3287, 0.6628, 0.6224], ["Si", 0.3334, 0.1709, 0.6218], ["Si", 0.5021, 0.5067, 0.6218], ["Si", 0.671, 0.8408, 0.6227], ["Si", 0.4977, 0.001, 0.623], ["Si", 0.6658, 0.3375, 0.6224], ["Si", 0.8358, 0.6687, 0.6219], ["Si", 0.8384, 0.173, 0.6228], ["C", 0.1659, 0.6682, 0.6074], ["C", 0.3337, 0.0034, 0.6079], ["C", 0.1662, 0.166, 0.6065], ["C", 0.3361, 0.5035, 0.6061], ["C", 0.499, 0.8335, 0.6092], ["C", 0.4998, 0.3367, 0.6076], ["C", 0.6704, 0.6725, 0.6081], ["C", 0.8334, 0.005, 0.6072], ["C", 0.6677, 0.1693, 0.6095], ["C", 0.8341, 0.501, 0.6075], ["C", 0.0013, 0.8371, 0.6088], ["C", 0.0028, 0.3342, 0.6066], ["Si", 0.1666, 0.6671, 0.5647], ["Si", 0.3333, 0.0005, 0.5649], ["Si", 0.1666, 0.166, 0.5639], ["Si", 0.334, 0.501, 0.564], ["Si", 0.4996, 0.8332, 0.5654], ["Si", 0.4998, 0.3337, 0.5647], ["Si", 0.6673, 0.6678, 0.5649], ["Si", 0.8332, 0.0009, 0.5645], ["Si", 0.6667, 0.167, 0.5654], ["Si", 0.8333, 0.5001, 0.5646], ["Si", 0.0003, 0.8339, 0.5651], ["Si", 0.0001, 0.3332, 0.5641], ["C", 0.1667, 0.5, 0.5504], ["C", 0.3333, 0.8333, 0.5504], ["C", 0.1667, 1.0, 0.5504], ["C", 0.3333, 0.3333, 0.5504], ["C", 0.5, 0.6667, 0.5504], ["C", 0.5, 0.1667, 0.5504], ["C", 0.6667, 0.5, 0.5504], ["C", 0.8333, 0.8333, 0.5504], ["C", 0.6667, 1.0, 0.5504], ["C", 0.8333, 0.3333, 0.5504], ["C", 0.0, 0.6667, 0.5504], ["C", 0.0, 0.1667, 0.5504], ["Si", 0.1667, 0.5, 0.5074], ["Si", 0.3333, 0.8333, 0.5074], ["Si", 0.1667, 1.0, 0.5074], ["Si", 0.3333, 0.3333, 0.5074], ["Si", 0.5, 0.6667, 0.5074], ["Si", 0.5, 0.1667, 0.5074], ["Si", 0.6667, 0.5, 0.5074], ["Si", 0.8333, 0.8333, 0.5074], ["Si", 0.6667, 1.0, 0.5074], ["Si", 0.8333, 0.3333, 0.5074], ["Si", 0.0, 0.6667, 0.5074], ["Si", 0.0, 0.1667, 0.5074], ["C", 0.1667, 0.6667, 0.4931], ["C", 0.3333, 0.0, 0.4931], ["C", 0.1667, 0.1667, 0.4931], ["C", 0.3333, 0.5, 0.4931], ["C", 0.5, 0.8333, 0.4931], ["C", 0.5, 0.3333, 0.4931], ["C", 0.6667, 0.6667, 0.4931], ["C", 0.8333, 0.0, 0.4931], ["C", 0.6667, 0.1667, 0.4931], ["C", 0.8333, 0.5, 0.4931], ["C", 0.0, 0.8333, 0.4931], ["C", 0.0, 0.3333, 0.4931], ["Si", 0.1667, 0.6667, 0.4503], ["Si", 0.3333, 0.0, 0.4503], ["Si", 0.1667, 0.1667, 0.4503], ["Si", 0.3333, 0.5, 0.4503], ["Si", 0.5, 0.8333, 0.4503], ["Si", 0.5, 0.3333, 0.4503], ["Si", 0.6667, 0.6667, 0.4503], ["Si", 0.8333, 0.0, 0.4503], ["Si", 0.6667, 0.1667, 0.4503], ["Si", 0.8333, 0.5, 0.4503], ["Si", 0.0, 0.8333, 0.4503], ["Si", 0.0, 0.3333, 0.4503], ["C", 1.0, 0.5, 0.4362], ["C", 0.1667, 0.8333, 0.4362], ["C", 0.0, 0.0, 0.4362], ["C", 0.1667, 0.3333, 0.4362], ["C", 0.3333, 0.6667, 0.4362], ["C", 0.3333, 0.1667, 0.4362], ["C", 0.5, 0.5, 0.4362], ["C", 0.6667, 0.8333, 0.4362], ["C", 0.5, 1.0, 0.4362], ["C", 0.6667, 0.3333, 0.4362], ["C", 0.8333, 0.6667, 0.4362], ["C", 0.8333, 0.1667, 0.4362], ["Si", 1.0, 0.5, 0.3932], ["Si", 0.1667, 0.8333, 0.3932], ["Si", 0.0, 0.0, 0.3932], ["Si", 0.1667, 0.3333, 0.3932], ["Si", 0.3333, 0.6667, 0.3932], ["Si", 0.3333, 0.1667, 0.3932], ["Si", 0.5, 0.5, 0.3932], ["Si", 0.6667, 0.8333, 0.3932], ["Si", 0.5, 1.0, 0.3932], ["Si", 0.6667, 0.3333, 0.3932], ["Si", 0.8333, 0.6667, 0.3932], ["Si", 0.8333, 0.1667, 0.3932], ["C", 0.1667, 0.6667, 0.3789], ["C", 0.3333, 0.0, 0.3789], ["C", 0.1667, 0.1667, 0.3789], ["C", 0.3333, 0.5, 0.3789], ["C", 0.5, 0.8333, 0.3789], ["C", 0.5, 0.3333, 0.3789], ["C", 0.6667, 0.6667, 0.3789], ["C", 0.8333, 0.0, 0.3789], ["C", 0.6667, 0.1667, 0.3789], ["C", 0.8333, 0.5, 0.3789], ["C", 0.0, 0.8333, 0.3789], ["C", 0.0, 0.3333, 0.3789], ["H", 0.1667, 0.6667, 0.3546], ["H", 0.3333, 0.0, 0.3546], ["H", 0.1667, 0.1667, 0.3546], ["H", 0.3333, 0.5, 0.3546], ["H", 0.5, 0.8333, 0.3546], ["H", 0.5, 0.3333, 0.3546], ["H", 0.6667, 0.6667, 0.3546], ["H", 0.8333, 0.0, 0.3546], ["H", 0.6667, 0.1667, 0.3546], ["H", 0.8333, 0.5, 0.3546], ["H", 0.0, 0.8333, 0.3546], ["H", 0.0, 0.3333, 0.3546], ["Si", 0.9919, 0.4977, 0.0017], ["Si", 0.1663, 0.8326, 0.0008], ["Si", 0.9986, 0.0052, 0.0004], ["Si", 0.1668, 0.3393, 0.002], ["Si", 0.3283, 0.6678, 0.0008], ["Si", 0.3295, 0.167, 0.9997], ["Si", 0.4969, 0.5101, 0.0001], ["Si", 0.6696, 0.8379, 0.9998], ["Si", 0.4979, 0.0028, 0.9995], ["Si", 0.6607, 0.3356, 0.9983], ["Si", 0.8221, 0.6641, 0.9984], ["Si", 0.8318, 0.169, 0.0008], ["C", 0.1617, 0.6659, 0.0148], ["C", 0.3306, 0.0011, 0.0152], ["C", 0.1653, 0.1694, 0.0145], ["C", 0.3317, 0.5048, 0.0157], ["C", 0.4994, 0.8353, 0.0129], ["C", 0.4955, 0.3376, 0.0128], ["C", 0.6645, 0.6707, 0.0148], ["C", 0.8324, 0.0031, 0.0148], ["C", 0.6645, 0.17, 0.0136], ["C", 0.8265, 0.5015, 0.0142], ["C", 0.9957, 0.8328, 0.0117], ["C", 0.9975, 0.3339, 0.0152], ["Si", 0.166, 0.6666, 0.0575], ["Si", 0.3331, 0.0004, 0.0574], ["Si", 0.1667, 0.167, 0.0573], ["Si", 0.3335, 0.501, 0.0578], ["Si", 0.5001, 0.8337, 0.0567], ["Si", 0.4994, 0.3342, 0.0564], ["Si", 0.6664, 0.6671, 0.0573], ["Si", 0.8331, 0.0005, 0.0574], ["Si", 0.6661, 0.1675, 0.0568], ["Si", 0.8316, 0.5003, 0.057], ["Si", 0.999, 0.8328, 0.0564], ["Si", 0.9994, 0.3331, 0.0577], ["C", 0.1667, 0.5, 0.0713], ["C", 0.3333, 0.8333, 0.0713], ["C", 0.1667, 1.0, 0.0713], ["C", 0.3333, 0.3333, 0.0713], ["C", 0.5, 0.6667, 0.0713], ["C", 0.5, 0.1667, 0.0713], ["C", 0.6667, 0.5, 0.0713], ["C", 0.8333, 0.8333, 0.0713], ["C", 0.6667, 1.0, 0.0713], ["C", 0.8333, 0.3333, 0.0713], ["C", 0.0, 0.6667, 0.0713], ["C", 0.0, 0.1667, 0.0713], ["Si", 0.1667, 0.5, 0.1142], ["Si", 0.3333, 0.8333, 0.1142], ["Si", 0.1667, 1.0, 0.1142], ["Si", 0.3333, 0.3333, 0.1142], ["Si", 0.5, 0.6667, 0.1142], ["Si", 0.5, 0.1667, 0.1142], ["Si", 0.6667, 0.5, 0.1142], ["Si", 0.8333, 0.8333, 0.1142], ["Si", 0.6667, 1.0, 0.1142], ["Si", 0.8333, 0.3333, 0.1142], ["Si", 0.0, 0.6667, 0.1142], ["Si", 0.0, 0.1667, 0.1142], ["C", 0.1667, 0.6667, 0.1285], ["C", 0.3333, 0.0, 0.1285], ["C", 0.1667, 0.1667, 0.1285], ["C", 0.3333, 0.5, 0.1285], ["C", 0.5, 0.8333, 0.1285], ["C", 0.5, 0.3333, 0.1285], ["C", 0.6667, 0.6667, 0.1285], ["C", 0.8333, 0.0, 0.1285], ["C", 0.6667, 0.1667, 0.1285], ["C", 0.8333, 0.5, 0.1285], ["C", 0.0, 0.8333, 0.1285], ["C", 0.0, 0.3333, 0.1285], ["Si", 0.1667, 0.6667, 0.1714], ["Si", 0.3333, 0.0, 0.1714], ["Si", 0.1667, 0.1667, 0.1714], ["Si", 0.3333, 0.5, 0.1714], ["Si", 0.5, 0.8333, 0.1714], ["Si", 0.5, 0.3333, 0.1714], ["Si", 0.6667, 0.6667, 0.1714], ["Si", 0.8333, 0.0, 0.1714], ["Si", 0.6667, 0.1667, 0.1714], ["Si", 0.8333, 0.5, 0.1714], ["Si", 0.0, 0.8333, 0.1714], ["Si", 0.0, 0.3333, 0.1714], ["C", 1.0, 0.5, 0.1855], ["C", 0.1667, 0.8333, 0.1855], ["C", 0.0, 0.0, 0.1855], ["C", 0.1667, 0.3333, 0.1855], ["C", 0.3333, 0.6667, 0.1855], ["C", 0.3333, 0.1667, 0.1855], ["C", 0.5, 0.5, 0.1855], ["C", 0.6667, 0.8333, 0.1855], ["C", 0.5, 1.0, 0.1855], ["C", 0.6667, 0.3333, 0.1855], ["C", 0.8333, 0.6667, 0.1855], ["C", 0.8333, 0.1667, 0.1855], ["Si", 1.0, 0.5, 0.2285], ["Si", 0.1667, 0.8333, 0.2285], ["Si", 0.0, 0.0, 0.2285], ["Si", 0.1667, 0.3333, 0.2285], ["Si", 0.3333, 0.6667, 0.2285], ["Si", 0.3333, 0.1667, 0.2285], ["Si", 0.5, 0.5, 0.2285], ["Si", 0.6667, 0.8333, 0.2285], ["Si", 0.5, 1.0, 0.2285], ["Si", 0.6667, 0.3333, 0.2285], ["Si", 0.8333, 0.6667, 0.2285], ["Si", 0.8333, 0.1667, 0.2285], ["C", 0.1667, 0.6667, 0.2428], ["C", 0.3333, 0.0, 0.2428], ["C", 0.1667, 0.1667, 0.2428], ["C", 0.3333, 0.5, 0.2428], ["C", 0.5, 0.8333, 0.2428], ["C", 0.5, 0.3333, 0.2428], ["C", 0.6667, 0.6667, 0.2428], ["C", 0.8333, 0.0, 0.2428], ["C", 0.6667, 0.1667, 0.2428], ["C", 0.8333, 0.5, 0.2428], ["C", 0.0, 0.8333, 0.2428], ["C", 0.0, 0.3333, 0.2428], ["H", 0.1667, 0.6667, 0.267], ["H", 0.3333, 0.0, 0.267], ["H", 0.1667, 0.1667, 0.267], ["H", 0.3333, 0.5, 0.267], ["H", 0.5, 0.8333, 0.267], ["H", 0.5, 0.3333, 0.267], ["H", 0.6667, 0.6667, 0.267], ["H", 0.8333, 0.0, 0.267], ["H", 0.6667, 0.1667, 0.267], ["H", 0.8333, 0.5, 0.267], ["H", 0.0, 0.8333, 0.267], ["H", 0.0, 0.3333, 0.267], ["N", 0.3095, 0.6374, 0.6615], ["Ta", 0.2992, 0.2946, 0.8895], ["Ta", 0.3626, 0.8352, 0.8778], ["Be", 0.7872, 0.6425, 0.8356], ["Ta", 0.984, 0.3482, 0.8357], ["O", 0.0078, 0.4778, 0.6577], ["O", 0.8138, 0.5566, 0.8107], ["O", 0.6267, 0.6684, 0.9094], ["Be", 0.7463, 0.5076, 0.943], ["O", 0.784, 0.9879, 0.7088], ["O", 0.8886, 0.6696, 0.864], ["O", 0.9566, 0.9413, 0.8349], ["Be", 0.4849, 0.2565, 0.9415], ["O", 0.4774, 0.0035, 0.9629], ["Be", 0.1499, 0.1669, 0.6638], ["O", 0.0005, 0.0255, 0.963], ["O", 0.19, 0.3311, 0.6563], ["Ta", 0.828, 0.5762, 0.7327], ["Ta", 0.5371, 0.5647, 0.7286], ["O", 0.9699, 0.4789, 0.9655], ["O", 0.8424, 0.1727, 0.8553], ["O", 0.6316, 0.6293, 0.8378], ["O", 0.1459, 0.1958, 0.9196], ["N", 0.5341, 0.8574, 0.898], ["Ta", 0.2599, 0.5184, 0.782], ["Be", 0.8589, 0.3264, 0.7387], ["N", 0.2659, 0.1371, 0.863], ["Be", 0.7065, 0.3979, 0.8235], ["O", 0.3106, 0.6542, 0.9631], ["O", 0.432, 0.4675, 0.8669], ["O", 0.8773, 0.462, 0.7589], ["Be", 0.545, 0.0078, 0.7748], ["O", 0.4937, 0.5482, 0.9632], ["N", 0.3196, 0.1448, 0.9602], ["N", 0.6526, 0.4717, 0.7087], ["Ta", 0.1808, 0.0456, 0.7596], ["N", 0.2217, 0.9893, 0.7204], ["O", 0.1386, 0.3571, 0.8633], ["Be", 0.8461, 0.0356, 0.6756], ["Be", 0.9079, 0.4967, 0.7945], ["N", 0.1014, 0.5487, 0.805], ["Be", 0.1316, 0.3287, 0.932], ["N", 0.1448, 0.3751, 0.7564], ["O", 0.3895, 0.214, 0.76], ["Be", 0.8396, 0.0048, 0.9484], ["O", 0.8319, 0.0178, 0.9137], ["Ta", 0.348, 0.0383, 0.6863], ["N", 0.5059, 0.5154, 0.6608], ["Be", 0.1572, 0.1162, 0.9473], ["O", 0.1972, 0.8364, 0.9632], ["Be", 0.7423, 0.2058, 0.7846], ["Ta", 0.834, 0.3302, 0.9356], ["O", 0.1903, 0.3647, 0.9655], ["Be", 0.6594, 0.8537, 0.6945], ["O", 0.449, 0.5573, 0.7648], ["Be", 0.1534, 0.4797, 0.671], ["O", 0.0796, 0.388, 0.6996], ["O", 0.5695, 0.9323, 0.7479], ["Be", 0.4055, 0.2386, 0.7955], ["Be", 0.3363, 0.5203, 0.9504], ["O", 0.8264, 0.4886, 0.9153], ["O", 0.3158, 0.4195, 0.8129], ["Be", 0.5098, 0.1951, 0.7445], ["O", 0.7013, 0.1846, 0.9094], ["Be", 0.6624, 0.5105, 0.6715], ["Ta", 0.2148, 0.7698, 0.7984], ["Be", 0.4339, 0.8016, 0.7329], ["O", 0.7007, 0.8467, 0.9626], ["Be", 0.0035, 0.2125, 0.7657], ["O", 0.662, 0.3595, 0.6591], ["O", 0.4127, 0.9381, 0.8003], ["Be", 0.2738, 0.7574, 0.6762], ["Be", 0.447, 0.6261, 0.676], ["N", 0.189, 0.8208, 0.8432], ["Be", 0.3628, 0.3682, 0.6754], ["O", 0.3099, 0.7121, 0.7647], ["O", 0.7304, 0.6665, 0.7492], ["N", 0.3114, 0.1769, 0.6624], ["N", 0.3469, 0.6622, 0.8616], ["Ta", 0.8326, 0.0137, 0.8166], ["Be", 0.9258, 0.3383, 0.683], ["N", 0.5064, 0.0472, 0.8596], ["O", 0.8167, 0.3331, 0.8104], ["Be", 0.479, 0.4618, 0.8312], ["O", 0.8125, 0.339, 0.7064], ["O", 0.6946, 0.89, 0.8526], ["Be", 0.1667, 0.8131, 0.7187], ["N", 0.0109, 0.2128, 0.8073], ["N", 0.1151, 0.8602, 0.7834], ["N", 0.998, 0.7032, 0.7123], ["O", 0.0174, 0.3682, 0.9179], ["O", 0.0484, 0.0994, 0.7515], ["O", 0.8385, 0.6582, 0.6594], ["Be", 0.9976, 0.7279, 0.6766], ["Be", 0.0326, 0.6781, 0.8555], ["Ta", 0.5534, 0.6899, 0.8728], ["O", 0.3146, 0.8151, 0.7094], ["O", 0.3403, 0.4028, 0.7096], ["N", 0.2302, 0.1368, 0.8034], ["O", 0.5158, 0.1775, 0.709], ["Be", 0.5314, 0.0195, 0.8244], ["O", 0.8555, 0.1805, 0.6605], ["Be", 0.8424, 0.5149, 0.8789], ["O", 0.8348, 0.1641, 0.9631], ["Be", 0.1872, 0.3818, 0.7211], ["Ta", 0.1662, 0.5284, 0.8879], ["N", 0.5194, 0.714, 0.7085], ["Ta", 0.1485, 0.9862, 0.8333], ["Be", 0.6487, 0.6875, 0.9455], ["O", 0.7996, 0.9412, 0.7796], ["O", 0.287, 0.4688, 0.9162], ["O", 0.4784, 0.9983, 0.6601], ["N", 0.2225, 0.7212, 0.9086], ["Be", 0.1855, 0.2595, 0.8101], ["O", 0.711, 0.3801, 0.8624], ["O", 0.844, 0.1906, 0.7565], ["Be", 0.3333, 0.9973, 0.9576], ["N", 0.0051, 0.512, 0.8649], ["O", 0.6978, 0.8724, 0.6595], ["O", 0.6013, 0.1779, 0.7682], ["Be", 0.6618, 0.3182, 0.695], ["O", 0.6716, 0.0584, 0.8065], ["Ta", 0.7092, 0.0317, 0.887], ["Be", 0.2368, 0.7296, 0.945], ["N", 0.1722, 0.8297, 0.6622], ["Ta", 0.5134, 0.2319, 0.8641], ["N", 0.4596, 0.2807, 0.9057], ["O", 0.7813, 0.6461, 0.9611], ["N", 0.6572, 0.3406, 0.9589], ["N", 0.5176, 0.3191, 0.8234], ["Be", 0.7428, 0.0088, 0.7427], ["O", 0.9977, 0.0341, 0.6593]]}, "structure_after_r2scan": {"lattice_angstrom": [[9.228, 5.328, 0.0], [-9.228, 5.328, 0.0], [0.0, 0.0, 44.082]], "sites_fractional": [["Si", 0.0009, 0.4958, 0.621], ["Si", 0.1695, 0.8325, 0.6232], ["Si", 0.997, 0.0015, 0.6208], ["Si", 0.1711, 0.3346, 0.6179], ["Si", 0.3286, 0.6603, 0.623], ["Si", 0.3342, 0.1696, 0.6215], ["Si", 0.5028, 0.5037, 0.6217], ["Si", 0.6708, 0.8377, 0.6219], ["Si", 0.4981, 0.9987, 0.6231], ["Si", 0.6665, 0.335, 0.6222], ["Si", 0.8364, 0.6666, 0.6218], ["Si", 0.8378, 0.1706, 0.6219], ["C", 0.1659, 0.6656, 0.6075], ["C", 0.3339, 0.0014, 0.608], ["C", 0.1665, 0.1646, 0.6063], ["C", 0.3365, 0.5017, 0.6062], ["C", 0.4989, 0.8314, 0.6092], ["C", 0.5008, 0.3348, 0.6074], ["C", 0.6707, 0.67, 0.6079], ["C", 0.8335, 0.0026, 0.6067], ["C", 0.6673, 0.167, 0.6092], ["C", 0.8346, 0.4991, 0.6075], ["C", 0.002, 0.8352, 0.6088], ["C", 0.0021, 0.3325, 0.6059], ["Si", 0.1666, 0.6665, 0.5649], ["Si", 0.3333, 0.0002, 0.565], ["Si", 0.1666, 0.1658, 0.5639], ["Si", 0.3343, 0.501, 0.5641], ["Si", 0.4994, 0.8326, 0.5655], ["Si", 0.4999, 0.3333, 0.5647], ["Si", 0.6673, 0.6673, 0.5649], ["Si", 0.8332, 0.0005, 0.5643], ["Si", 0.6665, 0.1666, 0.5653], ["Si", 0.8336, 0.4997, 0.5647], ["Si", 0.0004, 0.8336, 0.5651], ["Si", 1.0, 0.333, 0.5639], ["C", 0.1667, 0.5, 0.5504], ["C", 0.3333, 0.8333, 0.5504], ["C", 0.1667, 1.0, 0.5504], ["C", 0.3333, 0.3333, 0.5504], ["C", 0.5, 0.6667, 0.5504], ["C", 0.5, 0.1667, 0.5504], ["C", 0.6667, 0.5, 0.5504], ["C", 0.8333, 0.8333, 0.5504], ["C", 0.6667, 1.0, 0.5504], ["C", 0.8333, 0.3333, 0.5504], ["C", 0.0, 0.6667, 0.5504], ["C", 0.0, 0.1667, 0.5504], ["Si", 0.1667, 0.5, 0.5074], ["Si", 0.3333, 0.8333, 0.5074], ["Si", 0.1667, 1.0, 0.5074], ["Si", 0.3333, 0.3333, 0.5074], ["Si", 0.5, 0.6667, 0.5074], ["Si", 0.5, 0.1667, 0.5074], ["Si", 0.6667, 0.5, 0.5074], ["Si", 0.8333, 0.8333, 0.5074], ["Si", 0.6667, 1.0, 0.5074], ["Si", 0.8333, 0.3333, 0.5074], ["Si", 0.0, 0.6667, 0.5074], ["Si", 0.0, 0.1667, 0.5074], ["C", 0.1667, 0.6667, 0.4931], ["C", 0.3333, 0.0, 0.4931], ["C", 0.1667, 0.1667, 0.4931], ["C", 0.3333, 0.5, 0.4931], ["C", 0.5, 0.8333, 0.4931], ["C", 0.5, 0.3333, 0.4931], ["C", 0.6667, 0.6667, 0.4931], ["C", 0.8333, 0.0, 0.4931], ["C", 0.6667, 0.1667, 0.4931], ["C", 0.8333, 0.5, 0.4931], ["C", 0.0, 0.8333, 0.4931], ["C", 0.0, 0.3333, 0.4931], ["Si", 0.1667, 0.6667, 0.4503], ["Si", 0.3333, 0.0, 0.4503], ["Si", 0.1667, 0.1667, 0.4503], ["Si", 0.3333, 0.5, 0.4503], ["Si", 0.5, 0.8333, 0.4503], ["Si", 0.5, 0.3333, 0.4503], ["Si", 0.6667, 0.6667, 0.4503], ["Si", 0.8333, 0.0, 0.4503], ["Si", 0.6667, 0.1667, 0.4503], ["Si", 0.8333, 0.5, 0.4503], ["Si", 0.0, 0.8333, 0.4503], ["Si", 0.0, 0.3333, 0.4503], ["C", 1.0, 0.5, 0.4362], ["C", 0.1667, 0.8333, 0.4362], ["C", 0.0, 0.0, 0.4362], ["C", 0.1667, 0.3333, 0.4362], ["C", 0.3333, 0.6667, 0.4362], ["C", 0.3333, 0.1667, 0.4362], ["C", 0.5, 0.5, 0.4362], ["C", 0.6667, 0.8333, 0.4362], ["C", 0.5, 1.0, 0.4362], ["C", 0.6667, 0.3333, 0.4362], ["C", 0.8333, 0.6667, 0.4362], ["C", 0.8333, 0.1667, 0.4362], ["Si", 1.0, 0.5, 0.3932], ["Si", 0.1667, 0.8333, 0.3932], ["Si", 0.0, 0.0, 0.3932], ["Si", 0.1667, 0.3333, 0.3932], ["Si", 0.3333, 0.6667, 0.3932], ["Si", 0.3333, 0.1667, 0.3932], ["Si", 0.5, 0.5, 0.3932], ["Si", 0.6667, 0.8333, 0.3932], ["Si", 0.5, 1.0, 0.3932], ["Si", 0.6667, 0.3333, 0.3932], ["Si", 0.8333, 0.6667, 0.3932], ["Si", 0.8333, 0.1667, 0.3932], ["C", 0.1667, 0.6667, 0.3789], ["C", 0.3333, 0.0, 0.3789], ["C", 0.1667, 0.1667, 0.3789], ["C", 0.3333, 0.5, 0.3789], ["C", 0.5, 0.8333, 0.3789], ["C", 0.5, 0.3333, 0.3789], ["C", 0.6667, 0.6667, 0.3789], ["C", 0.8333, 0.0, 0.3789], ["C", 0.6667, 0.1667, 0.3789], ["C", 0.8333, 0.5, 0.3789], ["C", 0.0, 0.8333, 0.3789], ["C", 0.0, 0.3333, 0.3789], ["H", 0.1667, 0.6667, 0.3546], ["H", 0.3333, 0.0, 0.3546], ["H", 0.1667, 0.1667, 0.3546], ["H", 0.3333, 0.5, 0.3546], ["H", 0.5, 0.8333, 0.3546], ["H", 0.5, 0.3333, 0.3546], ["H", 0.6667, 0.6667, 0.3546], ["H", 0.8333, 0.0, 0.3546], ["H", 0.6667, 0.1667, 0.3546], ["H", 0.8333, 0.5, 0.3546], ["H", 0.0, 0.8333, 0.3546], ["H", 0.0, 0.3333, 0.3546], ["Si", 0.9947, 0.4971, 0.0009], ["Si", 0.1672, 0.8294, 0.0005], ["Si", 0.9995, 0.0013, 0.0006], ["Si", 0.167, 0.3363, 0.0019], ["Si", 0.3293, 0.6648, 0.0005], ["Si", 0.3313, 0.1641, 0.9996], ["Si", 0.4976, 0.5063, 0.0004], ["Si", 0.6707, 0.8342, 0.9995], ["Si", 0.5001, 0.0009, 0.9994], ["Si", 0.6641, 0.3335, 0.9987], ["Si", 0.8232, 0.6604, 0.9985], ["Si", 0.8326, 0.1693, 0.0012], ["C", 0.1634, 0.664, 0.0147], ["C", 0.3316, 0.9982, 0.0151], ["C", 0.1659, 0.1666, 0.0143], ["C", 0.3323, 0.502, 0.0156], ["C", 0.5008, 0.8328, 0.0125], ["C", 0.4973, 0.3354, 0.0128], ["C", 0.6655, 0.6678, 0.0149], ["C", 0.8333, 0.0014, 0.0142], ["C", 0.6647, 0.1672, 0.0142], ["C", 0.8294, 0.4997, 0.0143], ["C", 0.9968, 0.83, 0.0118], ["C", 0.9994, 0.3335, 0.0152], ["Si", 0.1661, 0.6661, 0.0573], ["Si", 0.3331, 0.9997, 0.0573], ["Si", 0.1667, 0.1665, 0.0572], ["Si", 0.3334, 0.5006, 0.0577], ["Si", 0.5004, 0.8332, 0.0565], ["Si", 0.4996, 0.3337, 0.0565], ["Si", 0.6664, 0.6666, 0.0573], ["Si", 0.8331, 0.0002, 0.0572], ["Si", 0.666, 0.1669, 0.0569], ["Si", 0.8321, 0.4999, 0.0569], ["Si", 0.9992, 0.8321, 0.0564], ["Si", 0.9998, 0.3334, 0.0575], ["C", 0.1667, 0.5, 0.0713], ["C", 0.3333, 0.8333, 0.0713], ["C", 0.1667, 1.0, 0.0713], ["C", 0.3333, 0.3333, 0.0713], ["C", 0.5, 0.6667, 0.0713], ["C", 0.5, 0.1667, 0.0713], ["C", 0.6667, 0.5, 0.0713], ["C", 0.8333, 0.8333, 0.0713], ["C", 0.6667, 1.0, 0.0713], ["C", 0.8333, 0.3333, 0.0713], ["C", 0.0, 0.6667, 0.0713], ["C", 0.0, 0.1667, 0.0713], ["Si", 0.1667, 0.5, 0.1142], ["Si", 0.3333, 0.8333, 0.1142], ["Si", 0.1667, 1.0, 0.1142], ["Si", 0.3333, 0.3333, 0.1142], ["Si", 0.5, 0.6667, 0.1142], ["Si", 0.5, 0.1667, 0.1142], ["Si", 0.6667, 0.5, 0.1142], ["Si", 0.8333, 0.8333, 0.1142], ["Si", 0.6667, 1.0, 0.1142], ["Si", 0.8333, 0.3333, 0.1142], ["Si", 0.0, 0.6667, 0.1142], ["Si", 0.0, 0.1667, 0.1142], ["C", 0.1667, 0.6667, 0.1285], ["C", 0.3333, 0.0, 0.1285], ["C", 0.1667, 0.1667, 0.1285], ["C", 0.3333, 0.5, 0.1285], ["C", 0.5, 0.8333, 0.1285], ["C", 0.5, 0.3333, 0.1285], ["C", 0.6667, 0.6667, 0.1285], ["C", 0.8333, 0.0, 0.1285], ["C", 0.6667, 0.1667, 0.1285], ["C", 0.8333, 0.5, 0.1285], ["C", 0.0, 0.8333, 0.1285], ["C", 0.0, 0.3333, 0.1285], ["Si", 0.1667, 0.6667, 0.1714], ["Si", 0.3333, 0.0, 0.1714], ["Si", 0.1667, 0.1667, 0.1714], ["Si", 0.3333, 0.5, 0.1714], ["Si", 0.5, 0.8333, 0.1714], ["Si", 0.5, 0.3333, 0.1714], ["Si", 0.6667, 0.6667, 0.1714], ["Si", 0.8333, 0.0, 0.1714], ["Si", 0.6667, 0.1667, 0.1714], ["Si", 0.8333, 0.5, 0.1714], ["Si", 0.0, 0.8333, 0.1714], ["Si", 0.0, 0.3333, 0.1714], ["C", 1.0, 0.5, 0.1855], ["C", 0.1667, 0.8333, 0.1855], ["C", 0.0, 0.0, 0.1855], ["C", 0.1667, 0.3333, 0.1855], ["C", 0.3333, 0.6667, 0.1855], ["C", 0.3333, 0.1667, 0.1855], ["C", 0.5, 0.5, 0.1855], ["C", 0.6667, 0.8333, 0.1855], ["C", 0.5, 1.0, 0.1855], ["C", 0.6667, 0.3333, 0.1855], ["C", 0.8333, 0.6667, 0.1855], ["C", 0.8333, 0.1667, 0.1855], ["Si", 1.0, 0.5, 0.2285], ["Si", 0.1667, 0.8333, 0.2285], ["Si", 0.0, 0.0, 0.2285], ["Si", 0.1667, 0.3333, 0.2285], ["Si", 0.3333, 0.6667, 0.2285], ["Si", 0.3333, 0.1667, 0.2285], ["Si", 0.5, 0.5, 0.2285], ["Si", 0.6667, 0.8333, 0.2285], ["Si", 0.5, 1.0, 0.2285], ["Si", 0.6667, 0.3333, 0.2285], ["Si", 0.8333, 0.6667, 0.2285], ["Si", 0.8333, 0.1667, 0.2285], ["C", 0.1667, 0.6667, 0.2428], ["C", 0.3333, 0.0, 0.2428], ["C", 0.1667, 0.1667, 0.2428], ["C", 0.3333, 0.5, 0.2428], ["C", 0.5, 0.8333, 0.2428], ["C", 0.5, 0.3333, 0.2428], ["C", 0.6667, 0.6667, 0.2428], ["C", 0.8333, 0.0, 0.2428], ["C", 0.6667, 0.1667, 0.2428], ["C", 0.8333, 0.5, 0.2428], ["C", 0.0, 0.8333, 0.2428], ["C", 0.0, 0.3333, 0.2428], ["H", 0.1667, 0.6667, 0.267], ["H", 0.3333, 0.0, 0.267], ["H", 0.1667, 0.1667, 0.267], ["H", 0.3333, 0.5, 0.267], ["H", 0.5, 0.8333, 0.267], ["H", 0.5, 0.3333, 0.267], ["H", 0.6667, 0.6667, 0.267], ["H", 0.8333, 0.0, 0.267], ["H", 0.6667, 0.1667, 0.267], ["H", 0.8333, 0.5, 0.267], ["H", 0.0, 0.8333, 0.267], ["H", 0.0, 0.3333, 0.267], ["N", 0.3089, 0.6322, 0.6621], ["Ta", 0.3225, 0.2924, 0.8935], ["Ta", 0.3705, 0.8238, 0.8776], ["Be", 0.7882, 0.6254, 0.8344], ["Ta", 0.9901, 0.3339, 0.8354], ["O", 0.0084, 0.471, 0.6576], ["O", 0.8162, 0.5406, 0.8092], ["O", 0.6294, 0.6538, 0.9098], ["Be", 0.7527, 0.5029, 0.9426], ["O", 0.7843, 0.9878, 0.7063], ["O", 0.8933, 0.6594, 0.8623], ["O", 0.9761, 0.9545, 0.8444], ["Be", 0.4968, 0.2493, 0.943], ["O", 0.4813, 0.0034, 0.9629], ["Be", 0.1508, 0.1685, 0.6633], ["O", 0.0027, 0.0137, 0.9626], ["O", 0.1836, 0.3288, 0.6555], ["Ta", 0.8348, 0.5694, 0.7336], ["Ta", 0.5456, 0.5601, 0.729], ["O", 0.9795, 0.4874, 0.9644], ["O", 0.8474, 0.1629, 0.8565], ["O", 0.6329, 0.6111, 0.8379], ["O", 0.1521, 0.1881, 0.9196], ["N", 0.5378, 0.8458, 0.8987], ["Ta", 0.2648, 0.4941, 0.7827], ["Be", 0.8715, 0.321, 0.7377], ["N", 0.289, 0.1344, 0.8666], ["Be", 0.7123, 0.382, 0.8231], ["O", 0.3105, 0.6472, 0.9628], ["O", 0.4345, 0.4535, 0.8672], ["O", 0.8909, 0.4526, 0.7582], ["Be", 0.5507, 0.9949, 0.7743], ["O", 0.4935, 0.5407, 0.9633], ["N", 0.3237, 0.141, 0.9602], ["N", 0.6593, 0.4674, 0.7088], ["Ta", 0.18, 0.026, 0.7593], ["N", 0.217, 0.987, 0.7185], ["O", 0.1442, 0.3519, 0.8627], ["Be", 0.8452, 0.0308, 0.6732], ["Be", 0.9129, 0.4802, 0.7938], ["N", 0.1089, 0.5331, 0.8046], ["Be", 0.1372, 0.3212, 0.9314], ["N", 0.1514, 0.3577, 0.7557], ["O", 0.3871, 0.1907, 0.7617], ["Be", 0.8473, 0.962, 0.9461], ["O", 0.8386, 0.0044, 0.9139], ["Ta", 0.3445, 0.0332, 0.6856], ["N", 0.5093, 0.5102, 0.6607], ["Be", 0.1623, 0.1109, 0.9477], ["O", 0.1993, 0.832, 0.9628], ["Be", 0.7492, 0.1907, 0.7842], ["Ta", 0.8393, 0.3247, 0.9358], ["O", 0.1916, 0.3576, 0.9653], ["Be", 0.6605, 0.8464, 0.6934], ["O", 0.4539, 0.5336, 0.7654], ["Be", 0.1546, 0.4673, 0.6705], ["O", 0.0795, 0.3788, 0.7001], ["O", 0.5741, 0.928, 0.7459], ["Be", 0.403, 0.2101, 0.7973], ["Be", 0.3366, 0.5136, 0.9508], ["O", 0.8311, 0.4844, 0.9148], ["O", 0.3199, 0.3896, 0.813], ["Be", 0.5118, 0.1823, 0.7451], ["O", 0.7089, 0.1789, 0.909], ["Be", 0.6691, 0.5079, 0.6715], ["Ta", 0.2248, 0.7527, 0.796], ["Be", 0.4362, 0.7889, 0.7322], ["O", 0.7036, 0.8351, 0.9623], ["Be", 0.0082, 0.1968, 0.766], ["O", 0.6637, 0.3545, 0.6591], ["O", 0.4215, 0.9238, 0.7997], ["Be", 0.2663, 0.7463, 0.6788], ["Be", 0.4441, 0.6153, 0.6765], ["N", 0.1893, 0.8087, 0.8406], ["Be", 0.3778, 0.3598, 0.6763], ["O", 0.3278, 0.6914, 0.7657], ["O", 0.7363, 0.6632, 0.7485], ["N", 0.3131, 0.1772, 0.662], ["N", 0.3538, 0.6513, 0.8611], ["Ta", 0.8411, 0.995, 0.8201], ["Be", 0.926, 0.3308, 0.6823], ["N", 0.5182, 0.0345, 0.8587], ["O", 0.8224, 0.3183, 0.8096], ["Be", 0.4809, 0.4406, 0.8317], ["O", 0.8122, 0.3257, 0.7061], ["O", 0.6987, 0.8747, 0.8542], ["Be", 0.163, 0.8056, 0.7269], ["N", 0.0168, 0.2004, 0.8072], ["N", 0.1314, 0.8209, 0.7703], ["N", 0.9976, 0.6959, 0.7122], ["O", 0.0236, 0.3619, 0.9178], ["O", 0.0424, 0.075, 0.7537], ["O", 0.84, 0.6556, 0.6594], ["Be", 0.0009, 0.7288, 0.6769], ["Be", 0.0362, 0.6666, 0.8535], ["Ta", 0.557, 0.6754, 0.873], ["O", 0.3076, 0.802, 0.7124], ["O", 0.3452, 0.3951, 0.709], ["N", 0.2248, 0.1004, 0.8055], ["O", 0.5145, 0.1714, 0.7092], ["Be", 0.5432, 0.0039, 0.8235], ["O", 0.8553, 0.1765, 0.6593], ["Be", 0.8488, 0.5069, 0.8785], ["O", 0.8355, 0.1789, 0.9641], ["Be", 0.192, 0.3728, 0.7203], ["Ta", 0.1664, 0.5172, 0.8877], ["N", 0.522, 0.7065, 0.7084], ["Ta", 0.1596, 0.9814, 0.8404], ["Be", 0.6458, 0.6714, 0.9459], ["O", 0.8166, 0.8877, 0.7889], ["O", 0.2934, 0.4595, 0.9165], ["O", 0.4793, 0.9952, 0.66], ["N", 0.2257, 0.7131, 0.9079], ["Be", 0.186, 0.2323, 0.8108], ["O", 0.7222, 0.3714, 0.8614], ["O", 0.8484, 0.178, 0.7551], ["Be", 0.3351, 0.9923, 0.958], ["N", 0.0112, 0.5039, 0.8641], ["O", 0.6992, 0.8669, 0.6586], ["O", 0.6068, 0.1651, 0.7684], ["Be", 0.6631, 0.3112, 0.6952], ["O", 0.683, 0.0402, 0.8052], ["Ta", 0.7141, 0.0216, 0.8879], ["Be", 0.2321, 0.7187, 0.9447], ["N", 0.1739, 0.8266, 0.6624], ["Ta", 0.5262, 0.2193, 0.8648], ["N", 0.4838, 0.28, 0.9073], ["O", 0.7826, 0.6393, 0.9612], ["N", 0.6652, 0.3381, 0.9593], ["N", 0.5215, 0.298, 0.8241], ["Be", 0.737, 0.0258, 0.736], ["O", 0.9991, 0.0328, 0.6586]]}, "definitions": "The barrier for holes is the channel's valence edge less the insulator's, and that for electrons is the insulator's conduction edge less the channel's. By our own rule, the glass's valence edge passes over one filled level for every 20 anions, which in oxides usually puts it 0.2 to 0.7 eV under the highest, and with nitrogen can put it further. Its conduction edge passes over up to as many empty levels that are spread over fewer than ten atoms.", "run_times": ["r²SCAN and HSE06 on the channel's crystal (8 atoms): 8 s on 16 vCPUs (Intel Xeon).", "melt, quench and vibrations of the glass with PET-MAD, 6 runs (129 atoms): 2,980 to 4,821 s each on 4 vCPUs (AMD EPYC).", "r²SCAN relaxation of the glass in the DFT code, 6 runs (129 atoms): 177 to 605 s each on 16 vCPUs (AMD EPYC, Intel Xeon).", "levels of the glass in the DFT code, once with HSE06 and twice with dielectric-dependent PBE0, 6 runs (129 atoms): 220 to 922 s each on 16 vCPUs (AMD EPYC, Intel Xeon).", "melt and quench of the insulator on the channel with PET-MAD, 10 runs (300 atoms): 934 to 1,247 s each on 16 vCPUs (AMD EPYC, Intel Xeon).", "r²SCAN relaxation of the stack in the DFT code, 10 runs (396 atoms): 188 to 365 s each on 16 vCPUs (AMD EPYC, Intel Xeon)."]}